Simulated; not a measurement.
{"formula": "Pd2As", "space_group": "Cmc2_1", "property": "Seebeck coefficient against doping and temperature", "of": {"carriers": "electrons"}, "method": {"name": "Boltzmann equation at a constant relaxation time, on r²SCAN's bands with spin–orbit coupling", "program": "The DFT code and BoltzTraP2 26.3.1", "known_error": "In our tests on six undoped semimetals at 300 K, it had the wrong sign in four, and missed the measured coefficients by 9 to 177 μV/K. In later tests with the DFT code on ScAs and WSi₂, whose bands overlap by over 1 eV, it had the right signs, and missed their small coefficients by up to 7 μV/K. Our only test on a doped crystal whose bands overlap by over 0.1 eV in r²SCAN was Cu₃SbSe₄, which is really a semiconductor, and there it missed measured coefficients by up to 340 μV/K. Our checks add no k-points between the lines that a note describes, so a value can occasionally be off by several times what they show, above all where many bands cross near an edge, as in a supercell."}, "notes": ["Each mass is that of one parabolic band with as many electrons and the same conductivity or Seebeck coefficient. Those are of the electrons alone, and count the undoped crystal's own among them.", "The values without an axis are for grains of all orientations side by side.", "While one sign of carrier conducts, the coefficient depends on how the relaxation time changes with energy, and not on its length. The second set of values has scattering in proportion to the density of states, which in doped crystals missed measurements by more, nearly always falling short, and sometimes had the wrong sign. Among undoped semimetals it had the measured sign in CoSi, NbP, NbAs, TaAs and ScAs, but on r²SCAN's bands not in Fe₂VAl.", "Doping only moves the Fermi level in the static crystal's bands, which is crude at 10²¹ per cm³. Phonon drag and polarons are left out, and whether the crystal can be so doped or so heated isn't calculated."], "caution": "Some of these results are doubtful; see the notes after them.", "structure": {"cell": {"a": 3.384, "b": 16.879, "c": 6.575}, "sites": [["Pd", "4a", 0, 0.04, 0], ["Pd", "4a", 0, 0.1677, 0.3727], ["Pd", "4a", 0, 0.3233, 0.5218], ["Pd", "4a", 0, 0.4161, 0.159], ["As", "4a", 0, 0.2016, 0.7533], ["As", "4a", 0, 0.4414, 0.7866]], "relaxed_in": "r²SCAN", "starting_structure": "a measured one from the Crystallography Open Database"}, "values": {"net_doping_per_cm3": [1e+18, 1e+19, 1e+20, 1e+21], "seebeck_coefficient_microvolt_per_K": {"300 K": [-8, -8, -8, -5], "600 K": [-4, -4, -5, -6], "900 K": [0, 0, 0, -5]}, "seebeck_coefficient_with_scattering_by_density_of_states_microvolt_per_K": {"300 K": [-3, -3, -3, 0], "600 K": [-11, -11, -10, -8], "900 K": [-17, -17, -17, -15]}, "seebeck_coefficient_by_axis_microvolt_per_K": {"a": {"300 K": [-10, -10, -10, -7], "600 K": [-7, -7, -7, -9], "900 K": [-2, -2, -3, -8]}, "b": {"300 K": [-4, -4, -4, 2], "600 K": [1, 1, 2, 4], "900 K": [7, 7, 7, 6]}, "c": {"300 K": [-10, -10, -11, -10], "600 K": [-8, -8, -9, -13], "900 K": [-5, -5, -5, -11]}}, "conductivity_over_relaxation_time_1e18_per_ohm_m_s": {"300 K": [170, 170, 170, 180], "600 K": [170, 170, 170, 170], "900 K": [170, 170, 170, 180]}, "conductivity_over_relaxation_time_by_axis_1e18_per_ohm_m_s": {"a": {"300 K": [170, 170, 170, 190], "600 K": [180, 180, 180, 180], "900 K": [180, 180, 180, 190]}, "b": {"300 K": [170, 170, 170, 170], "600 K": [170, 170, 170, 170], "900 K": [170, 170, 170, 170]}, "c": {"300 K": [160, 160, 160, 170], "600 K": [160, 160, 160, 170], "900 K": [170, 170, 170, 180]}}, "undoped_seebeck_coefficient_microvolt_per_K": {"300 K": -8, "600 K": -4, "900 K": 0}, "undoped_seebeck_coefficient_with_scattering_by_density_of_states_microvolt_per_K": {"300 K": -3, "600 K": -11, "900 K": -17}, "undoped_seebeck_coefficient_by_axis_microvolt_per_K": {"a": {"300 K": -10, "600 K": -7, "900 K": -2}, "b": {"300 K": -4, "600 K": 1, "900 K": 7}, "c": {"300 K": -10, "600 K": -8, "900 K": -5}}, "undoped_conductivity_over_relaxation_time_1e18_per_ohm_m_s": {"300 K": 170, "600 K": 170, "900 K": 170}, "undoped_conductivity_over_relaxation_time_by_axis_1e18_per_ohm_m_s": {"a": {"300 K": 170, "600 K": 180, "900 K": 180}, "b": {"300 K": 170, "600 K": 170, "900 K": 170}, "c": {"300 K": 160, "600 K": 160, "900 K": 170}}, "undoped_carriers_of_each_sign_per_cm3": {"300 K": 1.2e+21, "600 K": 1.4e+21, "900 K": 1.6e+21}, "fermi_level_above_the_conduction_band_bottom_eV": {"300 K": [0.34, 0.34, 0.35, 0.4], "600 K": [0.34, 0.34, 0.35, 0.4], "900 K": [0.35, 0.35, 0.35, 0.4]}, "conductivity_mass_in_electron_masses": {"300 K": [0.34, 0.34, 0.35, 0.41], "600 K": [0.39, 0.39, 0.4, 0.46], "900 K": [0.46, 0.46, 0.47, 0.52]}, "seebeck_mass_in_electron_masses": {"300 K": [1.4, 1.4, 1.4, 1.1], "600 K": [1.3, 1.3, 1.3, 1.2], "900 K": [1.3, 1.3, 1.3, 1.2]}, "highest_power_factor_over_relaxation_time_1e10_W_per_m_K2_s": {"300 K": 1.1, "600 K": 0.6, "900 K": 0.36}, "doping_at_that_power_factor_per_cm3": {"300 K": 1e+17, "600 K": 9e+20, "900 K": 1e+21}, "seebeck_coefficient_at_that_power_factor_microvolt_per_K": {"300 K": -8, "600 K": -6, "900 K": -5}, "overlap_of_these_bands_eV": 0.7}, "ground_state": {"method": "r²SCAN", "program": "dft", "energy_above_hull_meV_per_atom": 1, "magnetic_order": "none"}, "notes_on_the_results": {"notes": ["The undoped crystal's own electrons and holes change the coefficient by 10 μV/K or more up to 10²¹ per cm³ at 300 K, up to 10²¹ at 600 K and up to 10²¹ at 900 K, and the second set's often at heavier doping and lower temperature too. Those values hang on the overlap, and on giving electrons and holes the same relaxation time. r²SCAN can close a real gap. HSE06 gives these bands no gap.", "The bands have an overlap of 0.70 eV, against an overlap of 0.70 eV without spin–orbit coupling. A narrow gap or an overlap can change much with the method, and these results with it.", "Within 0.3 eV of their bottom, the conduction bands have minima at a point near k = (0.26, 0, 0) (2 valleys, in one spin–orbit branch), at a point near k = (0.26, 0, 0) (2 valleys, in one spin–orbit branch, 0.02 eV higher), at a point near k = (0.23, 0.99, 0.27) (4 valleys, 0.06 eV higher), at a point near k = (0.17, 0.46, 0) (4 valleys, in one spin–orbit branch, 0.16 eV higher) and further off at other points. Here k is in the reciprocal axes of the conventional cell. Valleys with a barrier of under 15 meV between them count as one. Where the coupling parts the spins, a valley that is named for a point may lie beside it. Where two bands cross, the interpolation can make the crossing look like a valley.", "The sums count the calculated bands' states within 1.2 eV of the band edges, with BoltzTraP2's limit on the Fermi function's argument (fd._FD_XMAX) set to 60. For the second set, our script finds the mean squared velocity at each energy in bins of 0.005 meV, on up to eight randomly shifted k-meshes.", "BoltzTraP2 interpolated the bands from 2,719 k-points that symmetry leaves distinct, and misses further points near the edges by about 2 meV. The crystal's lattice planes lie up to 8.4 Å apart, so each k-point near a band edge was put on a line of 16 across the zone, at right angles to those planes. As a check, the sums were repeated with lines of half as many, and with a Fourier series that is smoother from one line to the next, and on a coarser mesh of the interpolated bands, each time with other random shifts. That changes the given tables of Seebeck coefficients and conductivities by 1% or less, with a coefficient's size taken as at least 86 μV/K and at most 500.", "If the real crystal has a gap, even HSE06 may leave it too narrow or closed, since the structure was relaxed without one, which can move the bonds that set it.", "The undoped values hang on the overlap, and the coefficient above all on the assumption that electrons and holes have the same relaxation time.", "The highest power factor is sought among the dopings of 10¹⁷ to 10²¹ per cm³ that give the coefficient the carriers' own sign, and leave the Fermi level within 0.5 eV of the overlap. At 300 and 900 K it is still rising at one of those limits. At 300, 600 and 900 K its coefficient is under 100 μV/K in size, so the carriers' own conduction of heat would leave a poor thermoelectric."]}, "run_times": {"this_property": ["r²SCAN+SOC single point with band energies, 7 runs (12 atoms, 320 k-points): from 65 s (bands at 51 k-points) to 96 s (bands at 139 k-points) on 16 vCPUs (AMD EPYC), summing to 10 min.", "r²SCAN+SOC single point with band energies, 10 runs (12 atoms, 320 k-points): from 2.6 min (bands at 191 k-points) to 17 min (bands at 192 k-points) on 16 vCPUs (Intel Xeon), summing to 76 min.", "BoltzTraP2, band interpolation and Boltzmann transport, 2 runs (12 atoms, 26 bands, 2,719 irreducible k-points): 2.7 to 3.3 min each on 16 vCPUs (AMD EPYC).", "BoltzTraP2, band interpolation and Boltzmann transport, 2 runs (12 atoms, 26 bands): 1.8 min (2,719 irreducible k-points) and 2.0 min (2,147 irreducible k-points) on 4 vCPUs.", "BoltzTraP2, band interpolation and search for valleys (12 atoms, 26 bands, 813 irreducible k-points): 33 s on 4 vCPUs (AMD EPYC).", "Together these used 25 vCPU-hours."]}}